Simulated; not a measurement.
{"material": "amorphous Ge₃₀P₁₀Te₄₃Se₁₇", "nominal_atomic_percent": {"Ge": 30.0, "P": 10.0, "Se": 17.0, "Te": 43.0}, "how_its_cells_were_made": "A learned potential (a NEP) cooled 6 melts of about 100 atoms (starting temperature 1200 K) at 0.7 K/ps, under 0.3 GPa, and another, PET-MAD, annealed them. VASP, in r²SCAN+rVV10 without spin, then relaxed each glass's atoms and volume at 0 K. The melts were cooled under a load, which was chosen to bring six trial glasses near their measured densities. So fast a quench leaves more disorder than a real glass has, and the composition may really crystallise or unmix.", "cell": "Number 2 of 6. One cell's values scatter about the glass's.", "atoms_in_the_cell": {"Ge": 30, "P": 10, "Se": 17, "Te": 43}, "structure": {"method": "A learned potential's quench, last relaxed in r²SCAN+rVV10 by our DFT code.", "cubic_cell_side_angstrom": 14.62, "positions_angstrom": {"Ge": [[0.89, 14.21, 0.1], [12.01, 10.16, 10.16], [9.83, 10.94, 2.83], [6.56, 11.18, 3.96], [5.76, 12.9, 10.17], [10.23, 3.48, 4.07], [3.67, 7.75, 9.51], [11.16, 9.65, 14.1], [8.83, 6.4, 14.48], [6.59, 9.05, 11.96], [13.07, 9.99, 3.47], [4.05, 13.41, 0.71], [0.92, 10.08, 8.93], [6.69, 6.81, 2.96], [0.12, 9.02, 0.43], [2.51, 4.2, 6.73], [4.66, 7.3, 5.84], [2.97, 2.43, 0.38], [14.26, 1.94, 7.78], [3.34, 6.24, 2.49], [6.89, 0.02, 6.78], [9.83, 0.72, 13.66], [12.7, 7.77, 10.96], [12.27, 0.96, 13.52], [7.83, 7.14, 8.89], [3.6, 1.41, 8.96], [4.95, 5.85, 13.92], [8.37, 14.58, 2.46], [12.41, 8.26, 6.96], [10.93, 13.96, 10.52]], "P": [[4.51, 14.38, 7.58], [1.55, 12.16, 5.04], [1.47, 13.77, 6.57], [0.75, 5.37, 0.13], [1.64, 5.01, 3.61], [3.37, 0.01, 5.74], [2.67, 6.52, 0.26], [1.25, 3.89, 1.72], [3.71, 12.75, 4.55], [4.99, 7.38, 11.47]], "Se": [[13.49, 10.0, 13.33], [2.82, 3.27, 4.53], [13.0, 0.14, 11.41], [2.73, 9.86, 10.45], [8.08, 1.89, 7.91], [0.27, 4.22, 7.48], [5.15, 4.84, 1.79], [4.98, 11.34, 5.76], [6.38, 5.89, 10.53], [2.28, 8.55, 14.07], [13.29, 7.98, 4.78], [4.23, 3.6, 8.23], [2.47, 6.55, 6.43], [8.19, 9.17, 10.25], [1.15, 1.61, 13.53], [11.47, 8.98, 1.95], [6.15, 5.64, 5.12]], "Te": [[9.24, 5.7, 2.54], [5.63, 0.74, 14.45], [2.33, 0.06, 2.28], [1.63, 5.41, 11.43], [11.74, 11.92, 4.42], [6.12, 1.28, 2.5], [10.91, 10.23, 7.75], [10.66, 1.15, 2.96], [5.87, 11.57, 12.43], [1.16, 0.94, 9.68], [14.36, 7.7, 8.74], [14.07, 11.83, 10.05], [10.73, 6.18, 9.87], [13.04, 13.79, 0.68], [13.91, 6.82, 1.58], [13.85, 4.07, 11.16], [7.76, 12.77, 8.54], [4.0, 8.52, 3.58], [10.37, 11.65, 11.58], [5.35, 11.31, 1.58], [1.45, 10.03, 6.33], [5.21, 0.79, 10.97], [0.62, 10.78, 2.27], [11.13, 6.01, 7.12], [8.17, 9.18, 4.32], [8.29, 3.53, 5.99], [11.11, 6.95, 13.36], [14.37, 0.59, 5.55], [11.68, 2.15, 8.17], [8.9, 0.82, 11.28], [8.95, 13.2, 0.33], [2.41, 12.44, 13.53], [11.34, 14.05, 7.93], [9.19, 2.85, 0.45], [7.75, 4.38, 13.18], [7.36, 8.6, 14.55], [8.4, 12.97, 4.49], [3.7, 3.83, 12.5], [3.58, 12.37, 8.81], [12.29, 3.66, 13.4], [13.8, 2.59, 2.26], [12.82, 3.97, 4.5], [5.64, 8.7, 7.83]]}}, "density": {"method": "The volume that VASP's r²SCAN+rVV10 gave after the learned potential's quench.", "known_error": "It was about 4% under the measured density in 32 chalcogenide glasses and films.", "g_per_cm3": 4.95}, "thermal_conductivity": {"method": "Calculated by the harmonic theory of Allen and Feldman, in r²SCAN+rVV10 without spin, by our plane-wave PAW DFT code. That relaxed the cell's atoms again at its volume, to 0.003 eV/Å, and found its force constants by perturbation theory, at 300 eV and Γ. They were interpolated to 4×4×4 wavevectors. The long-ranged forces of the Born charges are left out in this cell, where the filled and empty levels at that k-point, which may be a defect's, lie within 0.5 eV, and the levels there are smeared by 0.05 eV. A mode's diffusivity sums its couplings to the others by the heat flux, and we gave that sum's delta function a Gaussian's standard deviation of 0.35 meV, which is four spacings of the lower half of the modes. The modes have Bose–Einstein statistics, and the structure is frozen at every temperature. Anharmonicity, the long free paths of sound waves, any electrons' heat and a film's interfaces are left out.", "known_error": "It usually reads low, and it failed its check on changes. For about 35 chalcogenide glasses and films at room temperature, it gave a median of about 0.75 of the measured value, and 0.6 to 1.15 for eight in ten. Most bulk selenides read about 0.7, as did Ge₂Sb₂Te₅, the best-measured film, while one laboratory's films and two Te-rich glasses mostly read high. It followed the changes among bulk Ge–Ga–Se glasses, but among like tellurides it did worse than assuming none. Other temperatures are unchecked, and many such glasses soften or crystallise below 600 K.", "at_300_k_w_per_m_k": 0.127, "along_x_y_and_z_at_300_k_w_per_m_k": [0.138, 0.117, 0.124], "by_temperature_w_per_m_k": {"100 K": 0.118, "150 K": 0.123, "200 K": 0.125, "250 K": 0.126, "300 K": 0.127, "400 K": 0.127, "500 K": 0.127, "600 K": 0.128}}, "run_times": ["r²SCAN+rVV10 relaxation, perturbation theory and Allen–Feldman sums in our DFT code (100 atoms): 928 s on 16 vCPUs (AMD EPYC)."]}